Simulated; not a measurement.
{"formula": "Pb2B2O5", "space_group": "P1", "property": "Pockels effect", "method": {"name": "r²SCAN perturbation theory for χ⁽²⁾, the Raman tensors, the Born charges and the vibrations at Γ, in a clamped cell at 0 K and at low optical frequency", "program": "The DFT code, with our own scripts for combining those by Veithen, Gonze and Ghosez's formula", "known_error": "In our tests on ten bulk crystals with gaps over 1.5 eV in r²SCAN, a main entry was typically 16% from the measured one and 0.6 to 1.3 times it, but three or four times off against films of AlN and GaN, and other entries were rougher."}, "notes": ["r is in Voigt's notation, with x along a and y in the plane of a and b. Symmetry gives the entries that aren't listed, and all change sign in the inverted crystal.", "Each largest value is over all polarisations of the light and directions of the field. The field's sense, which isn't given, is the one that makes r positive, and its parts' signs follow that.", "A field E changes the refractive index n by −n³rE/2.", "The electrons' and the ions' parts are given for the six largest entries only.", "Where a cation has a lone pair, as Pb, Bi and Sn can, r²SCAN can greatly overstate the polar distortion, as it did in PbTiO₃ and Sn₂P₂S₆.", "The values leave out spin–orbit coupling.", "The remaining notes are on the crystal's structure and ground state.", "The gap in r²SCAN is typically 20 to 30% too narrow, by our tests.", "With spin–orbit coupling a gap in r²SCAN is usually too narrow, so it needn't be nearer the real one than the gap without."], "values": {"largest_r_pm_per_V": 2.32, "largest_n3r_pm_per_V": 20.0, "largest_n3r_over_the_permittivity_along_the_field_pm_per_V": 1.37, "of_the_largest_r": {"light_polarised": "at θ = 48° from z and φ = 11° from x", "field": "at θ = 89° from z and φ = 10° from x", "electrons_part_pm_per_V": 0.91, "ions_part_pm_per_V": 1.4, "clamped_permittivity_along_the_field": 14.8, "vibrations_that_give_most": [{"frequency_cm-1": 131, "part_pm_per_V": 0.98, "kinetic_energy": "57% on Pb and 37% on O"}, {"frequency_cm-1": 47, "part_pm_per_V": 0.63, "kinetic_energy": "95% on Pb"}]}, "of_the_largest_n3r_over_the_permittivity": {"light_polarised": "at θ = 47° from z and φ = 12° from x", "field": "at θ = 81° from z and φ = 16° from x", "refractive_index": 2.052, "r_pm_per_V": 2.28, "electrons_part_pm_per_V": 1.02, "ions_part_pm_per_V": 1.26, "clamped_permittivity_along_the_field": 14.4, "vibrations_that_give_most": [{"frequency_cm-1": 131, "part_pm_per_V": 0.86, "kinetic_energy": "57% on Pb and 37% on O"}]}, "r_pm_per_V": {"r51": -1.62, "r23": -1.27, "r63": -0.78, "r11": -0.75, "r21": 0.68, "r52": -0.55, "r41": -0.46, "r31": -0.44, "r33": 0.42, "r13": -0.33, "r43": 0.3, "r12": 0.19, "r61": -0.17, "r42": 0.16, "r62": 0.05, "r53": 0.05, "r32": 0.02, "r22": -0.01}, "electrons_parts_pm_per_V": {"r51": -0.56, "r23": 0.14, "r63": -0.42, "r11": 0.15, "r21": 0.29, "r52": -0.39}, "ions_parts_pm_per_V": {"r51": -1.06, "r23": -1.41, "r63": -0.36, "r11": -0.9, "r21": 0.39, "r52": -0.15}, "refractive_indices_for_light_polarised": {"at θ = 71° from z and φ = −172° from x": 2.0, "at θ = 62° from z and φ = 88° from x": 2.047, "at θ = 35° from z and φ = −52° from x": 2.076}}, "structure": {"cell": {"a": 6.999, "b": 7.243, "c": 7.843, "alpha": 76.39, "beta": 76.63, "gamma": 73.66}, "sites": [["Pb", "1a", 0, 0, 0], ["Pb", "1a", 0.0168, 0.0841, 0.4871], ["Pb", "1a", 0.1926, 0.5564, 0.328], ["Pb", "1a", 0.566, 0.9541, 0.8559], ["Pb", "1a", 0.6642, 0.4707, 0.6621], ["Pb", "1a", 0.7514, 0.4872, 0.1711], ["B", "1a", 0.0431, 0.6396, 0.7983], ["B", "1a", 0.1895, 0.3099, 0.6991], ["B", "1a", 0.2023, 0.3453, 0.0069], ["B", "1a", 0.4906, 0.8596, 0.3942], ["B", "1a", 0.5234, 0.1634, 0.1583], ["B", "1a", 0.53, 0.1572, 0.4825], ["O", "1a", 0.0334, 0.2586, 0.0983], ["O", "1a", 0.0455, 0.1889, 0.7305], ["O", "1a", 0.0782, 0.5215, 0.6735], ["O", "1a", 0.117, 0.562, 0.9557], ["O", "1a", 0.305, 0.266, 0.8427], ["O", "1a", 0.3255, 0.2877, 0.5236], ["O", "1a", 0.3445, 0.3235, 0.1262], ["O", "1a", 0.4699, 0.9702, 0.2272], ["O", "1a", 0.4866, 0.6675, 0.4335], ["O", "1a", 0.5153, 0.9504, 0.5223], ["O", "1a", 0.614, 0.2102, 0.2933], ["O", "1a", 0.6627, 0.1712, 0.5965], ["O", "1a", 0.6709, 0.1463, 0.9938], ["O", "1a", 0.9023, 0.4318, 0.407], ["O", "1a", 0.9314, 0.8271, 0.7695]], "relaxed_in": "r²SCAN", "starting_structure": "a calculated one from the Materials Project"}, "ground_state": {"method": "r²SCAN", "program": "dft", "energy_above_hull_meV_per_atom": 0, "magnetic_order": "none"}, "notes_on_the_results": {"notes": ["The electrons' response keeps r²SCAN's own gap, which is about 3.2 eV on its k-mesh, though a mesh can miss the band edges. The cell is clamped, as above its acoustic resonances, so the part that a piezoelectric strain adds is left out.", "The product n³r is largest for about the same light and field as r."]}, "run_times": {"this_property": ["r²SCAN DFPT Raman tensors and χ⁽²⁾ with their ground state (27 atoms, 18 k-points, 3×3×3 k-mesh for the density and further k-points of its own for the field's response): 2.4 min on 16 vCPUs (AMD EPYC).", "r²SCAN DFPT Γ-point phonons, permittivity and Born charges with their ground state (27 atoms, 36 k-points, further k-points of its own for the field's response): 1.8 min on 16 vCPUs (AMD EPYC).", "Together these used 67 vCPU-minutes."]}}